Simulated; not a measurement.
{"formula": "NaNd2IrO6", "space_group": "P2_1/c", "property": "lattice thermal conductivity", "of": {"temperature_K": 600}, "method": {"name": "the phonons' Boltzmann equation with three-phonon, four-phonon and isotope scattering but none by spins, and wave-like tunnelling between branches, on forces from r²SCAN", "program": "Our DFT code, phono3py 4.13 and FourPhonon 1.3, with our own scripts for the force constants", "known_error": "In our test of r²SCAN near 300 K on 7 crystals with such strongly damped phonons, it was typically a factor of 1.4 from the measured value, and mostly too low. None of those was a metal or a magnet, or held hydrogen."}, "notes": ["The conductivity is a mean over directions, for the perfect lattice as it is at 0 K, whether or not that survives to this temperature.", "The force constants were fitted to the forces in 36 randomly displaced supercells, with Born charges found by perturbation theory in our DFT code with PBEsol+U, on the crystal as relaxed in that, with a U of 2.5 eV on Ir.", "The strongest bonds set the cubic forces' share, which says little of a loosely held atom.", "The carriers' medians are weighted by the heat that each mode carries, and that of the free path needn't be the product of the other two. These medians follow whichever modes still carry the heat, so more scattering can raise them.", "Branches are counted from the lowest at each wavevector.", "The phonons' mesh has 315 wavevectors, and a listed mode's share of the heat is that of all its equivalent wavevectors together. The modes nearest Γ also stand for the longer waves that the mesh misses, so their shares, and those of the lowest frequencies, depend on the mesh.", "Tunnelling between branches is in the conductivity, and is left out of the shares of the heat and of the medians.", "The 4f levels of Nd, which scatter phonons and hold heat in a real crystal, are left out.", "The heat capacity and the diffusivity too are the vibrations' alone.", "Wavevectors q are in the reciprocal axes of the conventional cell.", "Our tests of these vibrations against measurement had no crystal with a partly filled 4f shell in the core.", "The values leave out spin–orbit coupling.", "The remaining notes are on the crystal's structure and ground state.", "Nd is calculated as trivalent, with its 4f electrons held in the core, so their moment and levels are left out. Its PAW file is pslibrary's, regenerated with an added f projector that was set by agreement with VASP.", "r²SCAN can choose the wrong magnetic order, or give one to a crystal that really has none."], "caution": "Some of these results are doubtful; see the notes after them.", "structure": {"cell": {"a": 5.498, "b": 5.908, "c": 9.518, "beta": 123.13}, "sites": [["Na", "2a", 0, 0, 0], ["Nd", "4e", 0.2245, 0.0736, 0.7441], ["Ir", "2d", 0.5, 0, 0.5], ["O", "4e", 0.1493, 0.1753, 0.4468], ["O", "4e", 0.279, 0.722, 0.438], ["O", "4e", 0.3776, 0.0452, 0.2629]], "relaxed_in": "r²SCAN", "starting_structure": "a measured one from the Crystallography Open Database"}, "values": {"conductivity_W_per_m_K": 1.8, "conductivity_by_axis_W_per_m_K": {"a": 1.6, "b": 1.9, "c": 1.6}, "principal_conductivities_W_per_m_K": [1.5, 1.8, 1.9], "isotopically_pure_conductivity_W_per_m_K": 1.8, "conductivity_in_100_nm_grains_W_per_m_K": 1.5, "conductivity_by_axis_within_one_100_nm_grain_W_per_m_K": {"a": 1.4, "b": 1.6, "c": 1.4}, "frequency_below_which_heat_is_carried_in_100_nm_grains_cm-1": {"50%": 57, "90%": 312}, "percent_of_heat_by_the_lowest_three_branches_in_100_nm_grains": 68, "lattice_thermal_diffusivity_mm2_per_s": 0.58, "isochoric_heat_capacity_MJ_per_m3_K": 3.01, "heat_carriers": {"median_free_path_nm": 13, "median_speed_km_per_s": 2.4, "median_lifetime_ps": 4.8, "percent_of_heat_capacity_that_carries_half_the_heat": 0.49}, "frequency_below_which_heat_is_carried_cm-1": {"50%": 50, "90%": 227}, "percent_of_heat_by_frequency_cm-1": {"0 to 50": 50, "50 to 100": 33, "100 to 150": 6, "150 to 200": 2, "200 to 250": 1, "250 to 300": 1, "300 to 350": 1, "350 to 400": 1, "400 to 450": 1, "over 450": 5}, "percent_of_heat_by_branch": {"1": 23, "2": 24, "3": 26, "4": 4, "5": 2, "6": 1, "7 to 60": 19}, "modes_that_carry_the_most_heat": [{"branch": 3, "at": "q = (0, 1/7, 0)", "equivalent_wavevectors": 2, "frequency_cm-1": 39, "speed_km_per_s": 4.7, "lifetime_ps": 10, "percent_of_heat": 3.5}, {"branch": 3, "at": "q = (0, 1/7, 1/5)", "equivalent_wavevectors": 4, "frequency_cm-1": 59, "speed_km_per_s": 4.5, "lifetime_ps": 6.2, "percent_of_heat": 3.2}, {"branch": 3, "at": "q = (1/9, 0, 0)", "equivalent_wavevectors": 2, "frequency_cm-1": 40, "speed_km_per_s": 4.7, "lifetime_ps": 10, "percent_of_heat": 3.2}, {"branch": 2, "at": "q = (0, 1/7, 0)", "equivalent_wavevectors": 2, "frequency_cm-1": 25, "speed_km_per_s": 3.0, "lifetime_ps": 22, "percent_of_heat": 3.2}, {"branch": 3, "at": "q = (1/9, 0, −1/5)", "equivalent_wavevectors": 2, "frequency_cm-1": 37, "speed_km_per_s": 4.5, "lifetime_ps": 11, "percent_of_heat": 3.1}, {"branch": 3, "at": "q = (0, 0, 1/5)", "equivalent_wavevectors": 2, "frequency_cm-1": 43, "speed_km_per_s": 4.8, "lifetime_ps": 8.2, "percent_of_heat": 2.7}, {"branch": 3, "at": "q = (1/9, 1/7, −1/5)", "equivalent_wavevectors": 4, "frequency_cm-1": 57, "speed_km_per_s": 4.6, "lifetime_ps": 5.0, "percent_of_heat": 2.6}, {"branch": 1, "at": "q = (0, 0, 1/5)", "equivalent_wavevectors": 2, "frequency_cm-1": 22, "speed_km_per_s": 2.5, "lifetime_ps": 29, "percent_of_heat": 2.6}], "heat_capacity_weighted_anharmonic_linewidth_percent_of_frequency": 6.1, "cubic_forces_at_classical_thermal_displacements_percent_of_harmonic": 24, "four_phonon_percent_of_heat_carrying_phonons_scattering": 10, "tunnelling_percent_of_conductivity": 27}, "ground_state": {"method": "r²SCAN", "program": "our DFT code", "energy_above_hull_meV_per_atom": 0, "magnetic_order_without_4f_moments": "antiferromagnetic"}, "notes_on_the_results": {"notes": ["The direction of the lowest principal value lies 21° from a.", "The forces are those of the antiferromagnetic state that was calculated, at 0 K. Its spins then have less symmetry than the crystal, so the fit averages the force constants over their domains, and misses the harmonic forces by 1.0%. Heat that the spins carry is left out, and so is their scattering of phonons. That scattering would lower the lattice's part, above all where the spins are disordered. In our test at 300 K, MnF₂, MnO and MnTe, and NiO and Fe₂O₃ with a U, came out at 0.7 to 1.4 times their measured conductivities, but Cr₂O₃ at 3.4 times.", "The conductivity would be 8% higher without four-phonon scattering, and unchanged in the relaxation-time approximation.", "Our own correction for the longest sound waves, which phono3py's mesh samples poorly, gives 13% of the conductivity.", "The grains' walls are taken to scatter every phonon. The conductivity in grains includes 0.47 W/(m K) of tunnelling, which was calculated again with the walls' scattering added to the modes' widths. The values by axis within one grain include tunnelling.", "Tunnelling isn't calculated again for the mean values without four-phonon scattering and with one isotope of each element, but is held at 0.47 W/(m K).", "By the fitted force constants, the lowest optical mode at Γ is 76 cm⁻¹, with 54% of its kinetic energy on Nd, 32% on Ir and 13% on O; and the lowest mode of the waves that double the cell, at q = (0, 0, 1/2), is 50 cm⁻¹, moving the atoms mostly along a, with 55% of its kinetic energy on Nd, 29% on Ir and 14% on O. A mode can be low because its atoms are heavy, so these shares needn't show which atom is held most loosely.", "At 600 K its phonons are strongly damped. Heat then also shifts their frequencies, which is left out, and can change the value by a third or more.", "A separate calculation of its harmonic spectrum, by frozen waves, found no imaginary mode at its own wavevectors.", "The remaining notes are on the crystal's structure and ground state.", "Without a U, the gap in r²SCAN of a compound with moments on an open d shell can be several times too narrow.", "The ground state leaves out spin–orbit coupling, which is strong on Ir, and can change or remove the moments, and with them the order and any gap.", "By the formula's charges, its Ir has four 5d electrons, and in an octahedron spin–orbit coupling usually leaves such an ion with no moment (J = 0). So the real crystal may well have no moments on Ir, and no order of them. In our tests K₂OsBr₆ and Ba₂YIrO₆ kept their moments even with the coupling, though both are really non-magnetic (Warzanowski et al., doi:10.1103/PhysRevB.108.125120, 2023; and Hammerath et al., arXiv:1707.06027, 2017)."]}, "run_times": {"this_property": ["Drawing of randomly displaced supercells: 4 s on 4 vCPUs (AMD EPYC).", "Our DFT code, r²SCAN single point, 38 runs (spin-polarised): from 2.1 min (120 atoms, 12 k-points) to 20 min (160 atoms, 20 k-points) on 16 vCPUs (AMD EPYC), summing to 5.0 h.", "Our DFT code, r²SCAN single point, 2 runs (200 atoms, 30 k-points, spin-polarised): 14 to 28 min each on 32 vCPUs (AMD EPYC).", "Our DFT code, PBEsol+U single point, 4 runs (40 atoms, spin-polarised): from 23 s (24 k-points) to 66 s (84 k-points) on 16 vCPUs (AMD EPYC), summing to 3.0 min.", "Our DFT code, PBEsol+U search for the lowest filling of the orbitals (40 atoms, 6 k-points, spin-polarised, light settings): 2.2 min on 4 vCPUs (AMD EPYC).", "Our DFT code, PBEsol+U relaxation (40 atoms, 36 k-points, spin-polarised, 5 steps): 2.5 min on 16 vCPUs (AMD EPYC).", "Our DFT code, PBEsol+U single point with band energies, 3 runs (40 atoms, 84 k-points, spin-polarised): from 1.8 min (bands at 9 k-points) to 6.6 min (bands at 109 k-points) on 16 vCPUs (AMD EPYC), summing to 10 min.", "Our DFT code, PBEsol+U DFPT permittivity and Born charges with their ground state (40 atoms, 84 k-points, 128-point k-mesh for the field's response in a reduced basis, spin-polarised): 22 min on 32 vCPUs (Intel Xeon).", "phono3py and FourPhonon, phonon Boltzmann transport with three-phonon scattering and randomly sampled four-phonon processes, after a fit of force constants to given forces (20 atoms, 315 three-phonon q-points): 5.0 min on 16 vCPUs (AMD EPYC).", "Together these used 119 vCPU-hours."]}}